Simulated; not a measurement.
{"formula": "Sc4CoPdCu2", "space_group": "R-3m", "property": "orbital make-up of the electronic states", "method": {"name": "r²SCAN, with Löwdin's projections of the states", "program": "our DFT code", "known_error": "In our tests on 61 crystals, our DFT code and VASP agreed within 0.05 eV on a centre and 1 point on a share nine times in ten, but another choice of orbitals often changes a share by 10 to 60% of itself, and typically moves a centre by 0.1 eV, or by 0.3 for an early metal's d and 0.7 for a metal's p."}, "notes": ["Our DFT code projects the states on free atoms' orbitals, made orthogonal by Löwdin's method, and our own script averages over energy, so counts and shares are approximate.", "A shell's centre is the mean energy of the middle 80% of its filled states, over all its element's atoms, and its marks are the means around their 10% and 90% points. Its count includes its share of the bonds, so a formally empty shell has one too.", "Energies are from the Fermi level, and states are counted down to −12 eV, or −17 for Sc 3d. A shell may have gaps between its marks, so its centre is a mean and needn't be a level. Weight in a distant band can pull a mark far out, and the centre too.", "Densities of states are of both spins, and are converged to about 5%, except beside narrow peaks and in dips. Those at the Fermi level are averaged over about 0.1 eV, so beside a steep edge they take in its tail.", "The rest of the states lies in shells that aren't named, such as most elements' outer s, or in no orbital, as between the atoms. Most metals' empty p shells aren't projected on, so their neighbours' counts and shares take in part of that weight.", "The d shell of Sc is wide enough to take in part of the neighbours' states, so its weight in the filled states and at the Fermi level can be too high.", "The remaining notes are on the crystal's structure and ground state.", "r²SCAN puts the magnetic metals Cr, Fe and Co too low in energy beside many of their compounds, so one that has been made can seem unstable, most of all where that element is among its competing phases.", "r²SCAN can give a metal moments that are too large, or that the real one lacks, and can choose the wrong order."], "structure": {"cell": {"a": 4.57, "c": 22.407}, "sites": [["Sc", "6c", 0, 0, 0.122], ["Sc", "6c", 0, 0, 0.3724], ["Co", "3a", 0, 0, 0], ["Pd", "3b", 0, 0, 0.5], ["Cu", "6c", 0, 0, 0.2521]], "relaxed_in": "r²SCAN", "starting_structure": "a calculated one from the Alexandria database"}, "values": {"filled_shells": {"Sc 3d": {"electrons_per_atom": 1.9, "centre_eV": -1.97, "lower_mark_eV": -4.2, "upper_mark_eV": -0.3}, "Co 3d": {"electrons_per_atom": 7.9, "centre_eV": -1.95, "lower_mark_eV": -3.2, "upper_mark_eV": -1.0}, "Pd 4d": {"electrons_per_atom": 9.3, "centre_eV": -3.75, "lower_mark_eV": -4.4, "upper_mark_eV": -2.8}, "Cu 3d": {"electrons_per_atom": 9.7, "centre_eV": -3.35, "lower_mark_eV": -3.9, "upper_mark_eV": -2.7}}, "states_at_the_fermi_level_per_eV_per_atom": 0.63, "mean_states_per_eV_per_atom_in_ranges_from_the_fermi_level": {"−1.5 to 0 eV": 0.74, "−0.3 to 0 eV": 0.66, "0 to 0.3 eV": 0.63, "0 to 1.5 eV": 0.8}, "shares_at_the_fermi_level_percent": {"Sc 3d": 55, "Co 3d": 7, "Cu 3d": 5, "Pd 4d": 3, "the rest": 30}, "states_at_the_fermi_level_per_eV_per_atom_of_its_element": {"Sc 3d": 0.7, "Co 3d": 0.33, "Pd 4d": 0.16, "Cu 3d": 0.13}}, "ground_state": {"method": "r²SCAN", "program": "our DFT code", "energy_above_hull_meV_per_atom": 27, "magnetic_order": "antiferromagnetic"}, "notes_on_the_results": {"notes": ["Within 1.5 eV of the Fermi level the density of states, per eV and atom and averaged over about 0.1 eV, is highest (1.45) at −1.40 eV. It stays above half of that from −1.63 to −1.27 eV, which reaches beyond those 1.5 eV. Within 1.5 eV of the Fermi level it is lowest (0.35) at +1.35 eV."]}, "run_times": {"this_property": ["Our DFT code, r²SCAN single point with density of states (16 atoms, 9×9×9 k-mesh, 17×17×17 k-mesh for the density of states, spin-polarised): 4.5 min on 16 vCPUs (AMD EPYC)."]}}